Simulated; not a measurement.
{"material": "Fm-3m Co(100) on Pmmn Ag₃Sn(100)", "family": "joints between two conductors", "design": {"substrate": "Ag3Sn", "film": "Co Fm-3m", "fit": 1}, "method": "One abrupt interface between two stoichiometric slabs in vacuum, at 0 K, with the film strained to the substrate. Indices are on the axes of each space group's standard setting. Each crystal was relaxed beforehand in r²SCAN+rVV10 in VASP. The learned potential PET-MAD ranked its faces and endings, and with D3 chose the arrangement, and but for magnetic metals and some other magnets set the film's thinning and inner displacements and each slab's far face, which DFT holds as they are. r²SCAN+rVV10 in our DFT code (PAW, 480 eV, dipole correction) relaxed up to 6 Å on each side of the interface, and the same atoms of each slab alone, for up to three pairs of endings. The values are those of the pair with the highest work of separation less the cost of its two cuts, which is the potential's less what the bare slabs gain in DFT.", "check_against_measurements": {"summary": "The works were compared with published values for 30 pairs. The 6 pairs of solid elements, whose values rest on estimated surface energies, were 0.27 J/m² off (root mean square), but the 24 of a metal on a carbide, nitride or boride, mostly measured as liquid drops and then raised by 28% (the median by which the solid metals' calculated surface energies exceed their liquids' measured surface tensions), were 1.3 J/m² too high on average, and their differences hardly beat predicting none (1.15 against 1.26 J/m²). The work functions of 41 faces, nearly all of elements, were 0.31 eV off, and 0.11 eV too low on average. Works between other compounds, and the distance, are unchecked. About a fifth of the library was added after this comparison: most of its magnets, ordered alloys and semimetals, every crystal of over 24 atoms, and those with Pr, Nd or a noble gas.", "properties": {"work of separation": {"bar": "missed, with an error in a change of 1.18 J/m², against a bar of 0.45 and 1.44 for predicting no change", "least_change_taken_as_resolved": "1.45 J/m²"}, "contact potential": {"bar": "missed, with an error in a change of 0.41 eV, against a bar of 0.30 and 0.82 for predicting no change", "least_change_taken_as_resolved": "0.45 eV"}}}, "warnings": ["Nothing tests how far the two crystals would react in time, or whether this interface could be grown. Other faces, endings or oxygen contents can give very different values."], "substrate": {"formula": "Ag3Sn", "space_group": "Pmmn", "lattice_lengths_A": [4.764, 6.022, 5.165], "face": "(100)", "cells_in_the_ending": 1, "outer_planes_before_relaxing": "Ag₃Sn, Ag₃Sn at 2.4 Å", "on_the_relaxed_bare_face": "each element's outermost atom lies at a depth of 0.0 Å for Sn and 0.1 Å for Ag", "bare_work_function_eV": 4.57}, "film": {"formula": "Co", "space_group": "Fm-3m", "lattice_lengths_A": [3.502, 3.502, 3.502], "face": "(100)", "cells_in_the_ending": 1, "outer_planes_before_relaxing": "Co, Co at 1.8 Å", "note": "The lattice lengths are the unstrained crystal's, and the bare levels the strained film's.", "bare_work_function_eV": 4.45}, "fit": "10 cells of Co(100) on 2 of Ag₃Sn(100), with [011] along [001], in 62.2 Å² and 110 atoms; the film is strained by +4.3% and −2.7% in the plane and −0.9% along its normal", "values": {"work_of_separation_J_per_m2": 2.7, "shortest_distance_across_A": 2.59, "contact_potential_eV": -0.12}, "standard_errors": {}, "definitions": {"work_of_separation_J_per_m2": "The energy to part the interface into two relaxed slabs, with the film still strained.", "shortest_distance_across_A": "The shortest distance between an atom of the substrate and one of the film.", "contact_potential_eV": "The film's work function less the substrate's, on the bare faces that join."}, "search": ["the learned potential PET-MAD, with D3's dispersion, relaxed 32 placings, and has a work of separation of 3.48 J/m² for this one", "Ag₃Sn ends, before relaxing and in one cell of its face, in Ag₃Sn, Ag₃Sn at 2.4 Å", "the potential has no spin, and was given Ni in place of Co", "in the search, ferromagnetic Co kept its bulk's structure throughout"], "other_endings": [], "bonding": "shortest distance across 2.59 Å (Co–Sn, the film's atom first); contacts within 1.17 times their covalent radii and 0.7 Å of both atoms' shortest: Co–Sn 9.6 per nm² at 2.59–2.75 Å, Co–Ag 32.2 per nm² at 2.64–3.11 Å", "structure": {"cell_A": [[5.165, 0.0, 0.0], [0.0, 12.043, 0.0], [0.0, 0.0, 35.84]], "symbols": "Ag Ag Ag Sn Ag Ag Ag Sn Ag Ag Ag Sn Ag Ag Ag Sn Ag Ag Ag Sn Ag Ag Ag Sn Ag Ag Ag Sn Ag Ag Ag Sn Ag Ag Ag Sn Ag Ag Ag Sn Co Co Co Co Co Co Co Co Co Co Co Co Co Co Co Co Co Co Co Co Co Co Co Co Co Co Co Co Co Co Co Co Co Co Co Co Co Co Co Co Co Co Co Co Co Co Co Co Co Co Co Co Co Co Co Co Co Co Co Co Co Co Co Co Co Co Co Co Co Co", "substrate_atoms": 40, "positions_from_the_learned_potential_A": [[0.9, 3.01, 7.03], [3.45, 4.54, 7.04], [3.45, 1.49, 7.04], [0.9, 0.0, 6.79], [4.31, 0.0, 9.39], [1.71, 4.56, 9.38], [1.71, 1.46, 9.38], [4.27, 3.01, 9.4], [0.89, 3.01, 11.79], [3.42, 4.52, 11.79], [3.42, 1.51, 11.79], [0.87, 0.0, 11.79], [4.26, 0.0, 14.16], [1.71, 4.55, 14.18], [1.72, 1.5, 14.19], [4.27, 2.99, 14.13], [0.83, 3.08, 16.48], [3.4, 4.3, 16.48], [3.4, 1.44, 16.56], [0.84, 12.01, 16.52], [0.9, 9.03, 7.03], [3.45, 10.56, 7.04], [3.45, 7.51, 7.04], [0.9, 6.02, 6.79], [4.31, 6.02, 9.39], [1.71, 10.58, 9.38], [1.71, 7.48, 9.38], [4.27, 9.03, 9.4], [0.89, 9.03, 11.79], [3.42, 10.54, 11.79], [3.42, 7.53, 11.79], [0.87, 6.02, 11.79], [4.28, 6.01, 14.24], [1.72, 10.53, 14.18], [1.7, 7.47, 14.18], [4.27, 9.04, 14.13], [0.83, 8.96, 16.5], [3.4, 10.6, 16.55], [3.4, 7.73, 16.46], [0.85, 6.03, 16.73], [4.7, 9.67, 29.05], [0.83, 8.47, 27.32], [4.7, 9.67, 25.58], [0.83, 8.47, 23.85], [4.7, 9.67, 22.11], [0.83, 8.47, 20.37], [4.7, 9.67, 18.64], [4.7, 7.26, 29.05], [0.83, 6.06, 27.32], [4.7, 7.26, 25.58], [0.83, 6.06, 23.85], [4.7, 7.26, 22.11], [0.83, 6.06, 20.37], [4.7, 7.26, 18.64], [4.7, 4.85, 29.05], [0.83, 3.65, 27.32], [4.7, 4.85, 25.58], [0.83, 3.65, 23.85], [4.7, 4.85, 22.11], [0.83, 3.65, 20.37], [4.7, 4.85, 18.64], [4.7, 2.44, 29.05], [0.83, 1.24, 27.32], [4.7, 2.44, 25.58], [0.83, 1.24, 23.85], [4.7, 2.44, 22.11], [0.83, 1.24, 20.37], [4.7, 2.44, 18.64], [4.7, 0.04, 29.05], [0.83, 10.87, 27.32], [4.7, 0.04, 25.58], [0.83, 10.87, 23.85], [4.7, 0.04, 22.11], [0.83, 10.87, 20.37], [4.7, 0.04, 18.64], [2.12, 9.67, 29.05], [3.41, 8.47, 27.32], [2.12, 9.67, 25.58], [3.41, 8.47, 23.85], [2.12, 9.67, 22.11], [3.41, 8.47, 20.37], [2.12, 9.67, 18.64], [2.12, 7.26, 29.05], [3.41, 6.06, 27.32], [2.12, 7.26, 25.58], [3.41, 6.06, 23.85], [2.12, 7.26, 22.11], [3.41, 6.06, 20.37], [2.12, 7.26, 18.64], [2.12, 4.85, 29.05], [3.41, 3.65, 27.32], [2.12, 4.85, 25.58], [3.41, 3.65, 23.85], [2.12, 4.85, 22.11], [3.41, 3.65, 20.37], [2.12, 4.85, 18.64], [2.12, 2.44, 29.05], [3.41, 1.24, 27.32], [2.12, 2.44, 25.58], [3.41, 1.24, 23.85], [2.12, 2.44, 22.11], [3.41, 1.24, 20.37], [2.12, 2.44, 18.64], [2.12, 0.04, 29.05], [3.41, 10.87, 27.32], [2.12, 0.04, 25.58], [3.41, 10.87, 23.85], [2.12, 0.04, 22.11], [3.41, 10.87, 20.37], [2.12, 0.04, 18.64]], "relaxed_positions_A": [[0.9, 3.01, 7.03], [3.45, 4.54, 7.04], [3.45, 1.49, 7.04], [0.9, 0.0, 6.79], [4.31, 0.0, 9.39], [1.71, 4.56, 9.38], [1.71, 1.46, 9.38], [4.27, 3.01, 9.4], [0.89, 3.01, 11.79], [3.42, 4.52, 11.79], [3.42, 1.51, 11.79], [0.87, 0.0, 11.79], [4.26, 0.0, 14.13], [1.71, 4.55, 14.16], [1.72, 1.51, 14.18], [4.26, 2.98, 14.14], [0.84, 3.09, 16.5], [3.4, 4.35, 16.48], [3.4, 1.45, 16.56], [0.83, 12.02, 16.49], [0.9, 9.03, 7.03], [3.45, 10.56, 7.04], [3.45, 7.51, 7.04], [0.9, 6.02, 6.79], [4.31, 6.02, 9.39], [1.71, 10.58, 9.38], [1.71, 7.48, 9.38], [4.27, 9.03, 9.4], [0.89, 9.03, 11.79], [3.42, 10.54, 11.79], [3.42, 7.53, 11.79], [0.87, 6.02, 11.79], [4.27, 6.02, 14.2], [1.72, 10.52, 14.17], [1.71, 7.48, 14.15], [4.26, 9.05, 14.14], [0.84, 8.95, 16.51], [3.4, 10.6, 16.55], [3.41, 7.69, 16.46], [0.86, 6.03, 16.64], [4.7, 9.67, 29.07], [0.82, 8.46, 27.34], [4.7, 9.67, 25.6], [0.82, 8.46, 23.86], [4.7, 9.67, 22.14], [0.82, 8.46, 20.41], [4.68, 9.66, 18.73], [4.7, 7.26, 29.07], [0.82, 6.06, 27.34], [4.7, 7.26, 25.6], [0.82, 6.06, 23.86], [4.69, 7.26, 22.13], [0.82, 6.06, 20.42], [4.72, 7.27, 18.72], [4.7, 4.85, 29.07], [0.82, 3.65, 27.34], [4.7, 4.85, 25.6], [0.82, 3.65, 23.86], [4.7, 4.85, 22.13], [0.82, 3.65, 20.41], [4.71, 4.84, 18.72], [4.7, 2.44, 29.07], [0.82, 1.24, 27.34], [4.7, 2.44, 25.6], [0.82, 1.24, 23.86], [4.7, 2.44, 22.14], [0.82, 1.24, 20.38], [4.67, 2.45, 18.73], [4.7, 0.03, 29.07], [0.82, 10.87, 27.34], [4.7, 0.03, 25.6], [0.82, 10.87, 23.86], [4.71, 0.03, 22.13], [0.82, 10.88, 20.38], [4.64, 0.03, 18.7], [2.12, 9.67, 29.07], [3.41, 8.46, 27.34], [2.12, 9.67, 25.6], [3.41, 8.46, 23.86], [2.11, 9.67, 22.13], [3.41, 8.46, 20.4], [2.14, 9.66, 18.74], [2.12, 7.26, 29.07], [3.41, 6.06, 27.34], [2.12, 7.26, 25.6], [3.41, 6.06, 23.86], [2.12, 7.26, 22.13], [3.41, 6.06, 20.38], [2.1, 7.28, 18.72], [2.12, 4.85, 29.07], [3.41, 3.65, 27.34], [2.12, 4.85, 25.6], [3.41, 3.65, 23.86], [2.12, 4.85, 22.13], [3.41, 3.65, 20.41], [2.1, 4.83, 18.72], [2.12, 2.44, 29.07], [3.41, 1.24, 27.34], [2.12, 2.44, 25.6], [3.41, 1.24, 23.86], [2.11, 2.44, 22.13], [3.41, 1.24, 20.42], [2.14, 2.45, 18.73], [2.12, 0.03, 29.07], [3.41, 10.87, 27.34], [2.12, 0.03, 25.6], [3.41, 10.87, 23.86], [2.11, 0.03, 22.13], [3.41, 10.88, 20.42], [2.16, 0.03, 18.71]], "largest_force_eV_per_A": 0.039}, "run_times": ["structure search with the learned potential PET-MAD and D3 (110 atoms): 120 s on 16 vCPUs (AMD EPYC).", "r²SCAN+rVV10 relaxation of a slab in our DFT code, 3 runs (40 to 110 atoms): 133 to 906 s each on 16 vCPUs (AMD EPYC, Intel Xeon).", "r²SCAN+rVV10 single point of a slab in our DFT code (110 atoms): 562 s on 60 vCPUs (Intel Xeon).", "r²SCAN+rVV10 single point of a slab in our DFT code, 2 runs (40 to 70 atoms): 119 to 595 s each on 16 vCPUs (Intel Xeon)."]}